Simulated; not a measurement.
{"property": "binding energies and charge levels of a defect pair", "host": "monoclinic HfO₂", "formula": "HfO2", "space_group": "P2_1/c", "defect": "Ba on a site of Hf next to Ca on a site of Hf", "symbol": "Ba_Hf–Ca_Hf", "method": "The defects' values and the gaps are calculated by DFT, and not measured. The main ones are the hybrid HSE06's, with PBE0's and r²SCAN's beside them where those were obtained. The program is the DFT code, a plane-wave PAW code, at 420 eV, with one mean-value k-point in each supercell. In every functional the cell is held at r²SCAN's lattice, and the host's sites and the distances between them are r²SCAN's. At each charge r²SCAN relaxed many starts in the small cell (sites, bonds made or broken, spins and random moves), and the best of those in the main cell. HSE06 then relaxed the best few at the charges that might be stable, with further starts where a carrier might settle on one atom. PBE0, whose gap is wider, relaxed HSE06's lowest states again. Charged cells have Kumagai and Oba's correction (Phys. Rev. B 89, 195205), by our own code, with the static permittivity. Band edges are the perfect crystal's in the same functional, a hybrid's from a coarse mesh plus r²SCAN's change to a fine one, and they aren't shifted to the measured gap. As a check of the size, r²SCAN's lowest structures were relaxed again in the large cell. There is no spin–orbit coupling, dispersion term or vibrational energy. Each run's spin is collinear and fixed. Open shells with no net spin were tried only on dangling bonds in a covalent crystal, or where some moments had turned over by themselves. Holes on separate anions were mostly tried only with parallel spins, so their net spin is undecided.", "known_error": "Against 60 measured levels of pairs, most of them in Si and none a deep one in an oxide, this method's HSE06 missed by 0.09 eV on average and by at most 0.42, so close levels or spins may be in the wrong order, and 14 of the 60 came out metastable or at or beyond a band's edge. Against 18 measured binding energies HSE06 missed by 0.21 eV on average and by at most 0.74, nearly always binding too strongly. Other functionals' values weren't checked against measurements. Levels in wide-gap oxides and nitrides are probably less sure, since they move with the share of exact exchange. The large cell moved about 95% of r²SCAN's levels and bindings by 0.09 eV or less, though it tends to move a layered host's further. Searching 61 defects again, with three times the random moves, found a lower state in HSE06 for 5 of them, by 0.2 to 0.5 eV, and at 7 of 183 stable charges.", "definitions": "The two parts are nearest neighbours of their kinds of site, and an interstitial lies beside its partner or on an atom beside it. A binding energy is the separate parts' energy less the pair's, so it's positive where they attract. At a fixed charge the parts share it in the cheapest way that their counted states allow, which may leave a hole (h⁺) or an electron (e⁻) to the crystal. At a given Fermi level each has its own stable charge, and electrons come and go at that level. A neutral defect is the lowest of its neutral state and its charged ones with their carriers given to the crystal, at the band's edge or self-trapped. Each charge has the lowest sites, shape and spin that were found for it, so a level may join states on unlike sites. Levels are thermodynamic. Stable charges, structures and unlabelled values are HSE06's. A level at or just beyond an edge is of a localised state, and may lie inside the real gap, above all where HSE06's is too narrow. Another functional's values are for the same charges, from its own valence band, and may lie outside its own gap. They're left out where no such state was obtained in it, or its lowest isn't counted. A state isn't counted if a carrier has over 30% of its weight spread on the far half of the atoms, so shallow, hydrogen-like levels are missing, and such a donor or acceptor shows as charged across the gap. Nor is one in which the host breaks down at an extreme charge, by joining its anions with more holes than the parts bring or by further atoms leaving their sites, though most that have a milder charge's shape do count, as do most pairs with v_O at +2. Such states weren't searched in full. A state's energy is its cell's less the perfect cell's, with its electrons exchanged at the valence band's top and no reservoir for its atoms. Its nearest atoms are in Å from its middle. An atom's moment is the spin in its share of the cell, which can be a neighbour's dangling bond's. A small v is a vacancy.", "notes_with_values_in_HSE06_unless_they_name_another_method": ["Some of these results are doubtful; see the notes after them."], "band_gap_eV": {"HSE06": 5.69, "PBE0": 6.45, "r2SCAN": 4.59}, "binding_energies": {"at_fixed_charge": [{"reaction": "Ba_Hf(+1) + Ca_Hf(0) → Ba_Hf–Ca_Hf(+1)", "binding_eV": {"HSE06": 1.82, "r2SCAN": 1.78}}, {"reaction": "Ba_Hf(0) + Ca_Hf(0) → Ba_Hf–Ca_Hf(0)", "binding_eV": {"HSE06": 1.7, "PBE0": 1.71, "r2SCAN": 1.7, "r2SCAN_in_the_large_cell": 1.68}}, {"reaction": "Ba_Hf(0) + Ca_Hf(-2) → Ba_Hf–Ca_Hf(-2)", "binding_eV": {"HSE06": 1.01, "PBE0": 1.02, "r2SCAN": 1.01, "r2SCAN_in_the_large_cell": 1.01}}, {"reaction": "Ba_Hf(-2) + Ca_Hf(-2) → Ba_Hf–Ca_Hf(-4)", "binding_eV": {"HSE06": -0.54, "PBE0": -0.53, "r2SCAN": -0.47, "r2SCAN_in_the_large_cell": -0.49}}], "by_fermi_level_in_HSE06": [{"fermi_level": "the host's own trapped hole's", "reaction": "Ba_Hf(+1) + Ca_Hf(0) → Ba_Hf–Ca_Hf(+1)", "doubt": "Undecided, since in HSE06 it would move by -1.7 eV with the rearranged states that aren't counted.", "binding_eV": {"HSE06": 1.82}}, {"fermi_level": "mid-gap", "reaction": "Ba_Hf(-2) + Ca_Hf(-2) → Ba_Hf–Ca_Hf(-4)", "binding_eV": {"HSE06": -0.54}}, {"fermi_level": "the conduction band's bottom", "reaction": "Ba_Hf(-2) + Ca_Hf(-2) → Ba_Hf–Ca_Hf(-4)", "binding_eV": {"HSE06": -0.54}}], "between_neutral_defects_in_HSE06": {"binding_eV": {"HSE06": 1.7}, "with_their_carriers_in_the_crystal": []}, "further_apart_in_r2SCAN": {"charge": -4, "about": "Some pairings beyond nearest neighbours, on the nearest pair's kinds of site, each relaxed once at its spin, with no search. A negative energy means that it's bound more strongly.", "pairings": [{"sites_apart_Å": 4.54, "energy_above_the_nearest_pair_eV": {"r2SCAN": -0.05}}]}}, "stable_charges_in_HSE06": [1, 0, -2, -4], "charge_transition_levels": [{"transition": "(+1/0)", "above_valence_band_eV": {"HSE06": 0.84, "r2SCAN": 0.22}, "below_conduction_band_in_HSE06_eV": 4.85}, {"transition": "(0/-2)", "above_valence_band_eV": {"HSE06": 1.56, "PBE0": 1.95, "r2SCAN": 0.74, "r2SCAN_in_the_large_cell": 0.74}, "below_conduction_band_in_HSE06_eV": 4.13}, {"transition": "(-2/-4)", "above_valence_band_eV": {"HSE06": 2.34, "PBE0": 2.73, "r2SCAN": 1.53, "r2SCAN_in_the_large_cell": 1.56}, "below_conduction_band_in_HSE06_eV": 3.34}], "levels_of_metastable_charges_between": [{"transition": "(0/-1)", "above_valence_band_eV": {"HSE06": 1.91, "r2SCAN": 0.96}, "below_conduction_band_in_HSE06_eV": 3.78}, {"transition": "(-1/-2)", "above_valence_band_eV": {"HSE06": 1.21, "r2SCAN": 0.52}, "below_conduction_band_in_HSE06_eV": 4.48}, {"transition": "(-2/-3)", "above_valence_band_eV": {"HSE06": 2.37, "PBE0": 2.75, "r2SCAN": 1.45, "r2SCAN_in_the_large_cell": 1.47}, "below_conduction_band_in_HSE06_eV": 3.32}, {"transition": "(-3/-4)", "above_valence_band_eV": {"HSE06": 2.32, "PBE0": 2.71, "r2SCAN": 1.61, "r2SCAN_in_the_large_cell": 1.65}, "below_conduction_band_in_HSE06_eV": 3.37}], "parts_alone": {"Ba_Hf": {"stable_charges_in_HSE06": [1, 0, -2], "charge_transition_levels": [{"transition": "(+1/0)", "above_valence_band_eV": {"HSE06": 0.71, "r2SCAN": 0.14}, "below_conduction_band_in_HSE06_eV": 4.97}, {"transition": "(0/-2)", "above_valence_band_eV": {"HSE06": 1.57, "PBE0": 1.95, "r2SCAN": 0.79, "r2SCAN_in_the_large_cell": 0.81}, "below_conduction_band_in_HSE06_eV": 4.12}], "levels_of_metastable_charges_between": [{"transition": "(0/-1)", "above_valence_band_eV": {"HSE06": 1.62, "PBE0": 2.01, "r2SCAN": 0.71, "r2SCAN_in_the_large_cell": 0.7}, "below_conduction_band_in_HSE06_eV": 4.06}, {"transition": "(-1/-2)", "above_valence_band_eV": {"HSE06": 1.51, "PBE0": 1.89, "r2SCAN": 0.88, "r2SCAN_in_the_large_cell": 0.92}, "below_conduction_band_in_HSE06_eV": 4.18}]}, "Ca_Hf": {"stable_charges_in_HSE06": [0, -2], "charge_transition_levels": [{"transition": "(0/-2)", "above_valence_band_eV": {"HSE06": 1.22, "PBE0": 1.6, "r2SCAN": 0.4, "r2SCAN_in_the_large_cell": 0.41}, "below_conduction_band_in_HSE06_eV": 4.47}], "levels_of_metastable_charges_between": [{"transition": "(0/-1)", "above_valence_band_eV": {"HSE06": 1.55, "PBE0": 1.93, "r2SCAN": 0.52, "r2SCAN_in_the_large_cell": 0.55}, "below_conduction_band_in_HSE06_eV": 4.13}, {"transition": "(-1/-2)", "above_valence_band_eV": {"HSE06": 0.89, "PBE0": 1.27, "r2SCAN": 0.27, "r2SCAN_in_the_large_cell": 0.26}, "below_conduction_band_in_HSE06_eV": 4.8}]}}, "states": [{"method": "HSE06", "charge": 1, "stable_for_fermi_levels_eV": [0.0, 0.84], "net_spin_μB": 1, "structure": "One O lies between the sites, with 1 O at 1.31 Å, 1 Ca at 2.49 Å, 2 Hf at 2.49 to 2.67 Å and 1 Ba at 2.66 Å. One O lies between the sites, with 1 O at 1.45 Å, 2 Hf at 2.11 to 2.72 Å and 1 Ca at 2.38 Å. One Ba lies 0.46 Å from a 7-fold site of Hf, with 9 O at 2.32 to 3.31 Å. One Ca lies on a 7-fold site of Hf, with 7 O at 2.11 to 2.49 Å. A 3-fold site of O is empty, 2.98 Å from the O, 1.15 Å from the O and 2.13 Å from the Ba. A 3-fold site of O is empty, 1.71 Å from the O, 3.43 Å from the O and 1.59 Å from the Ba. The two empty sites are 2.57 Å apart. Its largest moments, in μB, are 0.53 on O and 0.38 on O.", "energy_eV": {"HSE06": 23685.05}, "of_which_Kumagai_Oba_correction_eV": -0.04, "nearest_atoms": ["O 0.13 -1.80 -0.02", "O -0.70 1.00 1.54", "Ba -0.84 0.19 -1.50", "Ca 1.41 0.17 0.81", "O -0.09 -1.52 1.24", "O -0.75 1.72 2.79", "O 2.04 1.61 2.21", "Hf -1.82 2.75 1.12", "O 2.36 -1.10 2.39", "O 2.35 1.64 -0.59", "Hf 1.85 -2.32 -2.01", "O 2.77 -1.16 -0.48", "O -0.04 2.26 -2.18", "O 0.79 -1.25 -3.48", "O -2.04 -1.17 -3.03", "O -2.78 1.62 -0.37", "Hf -1.88 -2.75 1.09", "O -0.56 -4.18 0.44", "O -2.51 -1.29 -0.22", "O -0.02 -3.21 -2.18", "O -3.24 1.47 2.19", "O -2.39 1.54 -3.20", "Hf -2.16 0.33 3.72", "O 0.06 3.63 1.34", "O 2.33 -3.69 -0.51", "O -0.39 -0.69 3.94"]}, {"method": "HSE06", "charge": 0, "stable_for_fermi_levels_eV": [0.84, 1.56], "net_spin_μB": 0, "structure": "One O lies between the sites, with 1 O at 1.45 Å, 2 Hf at 2.38 to 2.49 Å, 1 Ca at 2.43 Å and 1 Ba at 2.60 Å. One O lies between the sites, with 1 O at 1.45 Å, 2 Hf at 2.12 to 2.58 Å and 1 Ca at 2.43 Å. One Ba lies 0.44 Å from a 7-fold site of Hf, with 9 O at 2.34 to 3.35 Å. One Ca lies on a 7-fold site of Hf, with 7 O at 2.14 to 2.43 Å. A 3-fold site of O is empty, 3.01 Å from the O, 1.27 Å from the O and 2.11 Å from the Ba. A 3-fold site of O is empty, 1.58 Å from the O, 3.53 Å from the O and 1.61 Å from the Ba. The two empty sites are 2.57 Å apart.", "energy_eV": {"HSE06": 23685.891}, "of_which_Kumagai_Oba_correction_eV": 0, "nearest_atoms": ["O 0.22 -1.78 -0.17", "O -0.73 1.01 1.65", "Ba -0.87 0.19 -1.47", "Ca 1.37 0.12 0.81", "O 0.01 -1.57 1.24", "O -0.79 1.81 2.86", "Hf -1.82 2.76 1.13", "O 2.03 1.61 2.21", "Hf 1.78 -2.30 -1.89", "O 2.41 -1.09 2.39", "O 2.36 1.64 -0.58", "O 2.84 -1.16 -0.43", "O 0.78 -1.25 -3.45", "O -0.02 2.25 -2.19", "O -2.04 -1.18 -3.03", "O -2.78 1.63 -0.36", "Hf -1.75 -2.69 1.06", "O -2.53 -1.27 -0.22", "O -0.01 -3.27 -2.23", "Hf -2.14 0.34 3.70", "O -3.26 1.50 2.19", "O -0.55 -4.22 0.45", "O -2.40 1.55 -3.21", "O 0.07 3.62 1.33", "O -0.37 -0.67 3.94", "O 2.36 -3.71 -0.49"], "next_state_found": {"method": "HSE06", "higher_by_eV": {"HSE06": 0.15}, "net_spin_μB": 0, "structure": "One Ca lies 0.41 Å from a 7-fold site of Hf, with 7 O at 2.10 to 2.51 Å. One Ba lies 0.58 Å from a 7-fold site of Hf, with 9 O at 2.34 to 3.34 Å. One O lies between the sites, with 1 O at 1.44 Å, 1 Hf at 2.08 Å, 1 Ca at 2.48 Å and 1 Ba at 2.99 Å. One O lies between the sites, with 1 O at 1.44 Å, 2 Hf at 2.04 to 2.71 Å, 1 Ca at 2.22 Å and 1 Ba at 2.69 Å. A 3-fold site of O is empty, 1.92 Å from the Ca, 2.12 Å from the Ba and 1.36 Å from the O. A 3-fold site of O is empty, 2.47 Å from the Ca, 1.48 Å from the Ba and 3.43 Å from the O. The two empty sites are 2.57 Å apart."}}, {"method": "HSE06", "charge": -1, "stable_for_fermi_levels_eV": null, "net_spin_μB": 1, "structure": "One O lies between the sites, with 1 O at 1.44 Å, 2 Hf at 2.35 to 2.50 Å, 1 Ca at 2.41 Å and 1 Ba at 2.61 Å. One Ba lies 0.43 Å from a 7-fold site of Hf, with 8 O at 2.34 to 2.96 Å. One Ca lies on a 7-fold site of Hf, with 7 O at 2.15 to 2.41 Å. A 3-fold site of O is empty, 1.56 Å from the O, 1.63 Å from the Ba and 2.33 Å from the Ca. Its largest moments, in μB, are 0.71 on O and 0.26 on O.", "energy_eV": {"HSE06": 23687.801}, "of_which_Kumagai_Oba_correction_eV": 0.234}, {"method": "HSE06", "charge": -2, "stable_for_fermi_levels_eV": [1.56, 2.34], "net_spin_μB": 0, "structure": "One O lies between the sites, with 1 O at 1.44 Å, 2 Hf at 2.12 to 2.85 Å, 1 Ca at 2.26 Å and 1 Ba at 2.48 Å. One Ca lies on a 7-fold site of Hf, with 7 O at 2.20 to 2.40 Å. One Ba lies 0.44 Å from a 7-fold site of Hf, with 8 O at 2.37 to 3.35 Å. A 3-fold site of O is empty, 1.90 Å from the O, 2.22 Å from the Ca and 1.62 Å from the Ba.", "energy_eV": {"HSE06": 23689.013}, "of_which_Kumagai_Oba_correction_eV": 0.612, "nearest_atoms": ["O -0.27 0.23 1.16", "Ca -1.21 -1.47 0.00", "Ba 1.44 1.01 -0.46", "O -0.47 -0.82 2.13", "Hf -1.62 0.93 2.64", "O -1.89 -2.88 -1.53", "O 0.84 -2.25 0.25", "O -2.34 -2.96 1.23", "O -2.15 -0.16 -1.68", "O 0.57 3.08 0.31", "O -2.86 -0.10 1.09", "Hf -0.81 0.97 -2.84", "O 2.62 -0.36 1.17", "O 0.90 1.97 -2.68", "O 3.05 -0.43 -1.72", "O 0.11 2.03 2.97", "O 0.43 -0.66 -3.19", "O 3.40 2.47 -1.54", "O 2.94 2.40 1.29", "Hf 1.47 -1.79 2.19", "O -1.69 2.40 -1.43", "O -2.22 2.40 1.19"], "next_state_found": {"method": "HSE06", "higher_by_eV": {"HSE06": 0.07}, "net_spin_μB": 0, "structure": "One O lies between the sites, with 1 O at 1.45 Å, 2 Hf at 2.07 to 2.63 Å, 1 Ca at 2.17 Å and 1 Ba at 2.62 Å. One Ba lies 0.65 Å from a 7-fold site of Hf, with 9 O at 2.36 to 3.20 Å. One Ca lies 0.41 Å from a 7-fold site of Hf, with 7 O at 2.14 to 2.77 Å. A 3-fold site of O is empty, 1.20 Å from the O, 1.47 Å from the Ba and 2.39 Å from the Ca."}}, {"method": "HSE06", "charge": -3, "stable_for_fermi_levels_eV": null, "net_spin_μB": 1, "structure": "One Ba lies 0.45 Å from a 7-fold site of Hf, with 9 O at 2.37 to 3.36 Å. One Ca lies on a 7-fold site of Hf, with 7 O at 2.17 to 2.63 Å. Those two atoms are 3.64 Å apart. Of the host's other atoms, these have drawn together: Hf–O from 3.57 to 2.54 Å. Its largest moments, in μB, are 0.59 on O and 0.36 on O.", "energy_eV": {"HSE06": 23691.378}, "of_which_Kumagai_Oba_correction_eV": 1.198}, {"method": "HSE06", "charge": -4, "stable_for_fermi_levels_eV": [2.34, 5.69], "net_spin_μB": 0, "structure": "One Ba lies 0.40 Å from a 7-fold site of Hf, with 8 O at 2.37 to 3.32 Å. One Ca lies on a 7-fold site of Hf, with 7 O at 2.18 to 2.58 Å. Those two atoms are 3.61 Å apart. Of the host's other atoms, these have drawn together: Hf–O from 3.57 to 2.42 Å.", "energy_eV": {"HSE06": 23693.699}, "of_which_Kumagai_Oba_correction_eV": 1.973, "nearest_atoms": ["Ba 1.34 1.20 -0.14", "Ca -1.34 -1.20 0.14", "O -0.98 0.86 -0.49", "O 0.68 -2.08 0.40", "O -2.04 -2.70 -1.37", "O -2.49 -2.77 1.40", "O -0.45 -0.40 2.14", "O -3.00 0.05 1.28", "O 0.46 3.35 0.45", "O 2.51 -0.21 1.41", "O 0.76 2.12 -2.44", "O 2.89 -0.27 -1.53", "O -2.75 -0.06 -1.69", "O 2.82 2.60 1.52", "O 3.28 2.65 -1.35"], "next_state_found": {"method": "HSE06", "higher_by_eV": {"HSE06": 0.13}, "net_spin_μB": 0, "structure": "One O lies between the sites, with 2 Hf at 1.95 to 2.41 Å, 2 O at 2.37 to 2.54 Å, 1 Ca at 2.39 Å and 1 Ba at 2.41 Å. One Ba lies 0.36 Å from a 7-fold site of Hf, with 7 O at 2.39 to 2.73 Å. One Ca lies on a 7-fold site of Hf, with 7 O at 2.20 to 2.50 Å. A 3-fold site of O is empty, 1.06 Å from the O, 1.70 Å from the Ba and 2.22 Å from the Ca."}}, {"method": "HSE06", "charge": -5, "stable_for_fermi_levels_eV": null, "net_spin_μB": 1, "structure": "One Ba lies 0.37 Å from a 7-fold site of Hf, with 8 O at 2.34 to 2.80 Å. One Ca lies on a 7-fold site of Hf, with 7 O at 2.20 to 2.42 Å. Those two atoms are 3.71 Å apart. Its largest moments, in μB, are 0.25 on Hf.", "energy_eV": {"HSE06": 23700.111}, "of_which_Kumagai_Oba_correction_eV": 2.777}, {"method": "HSE06", "charge": -6, "stable_for_fermi_levels_eV": null, "net_spin_μB": 0, "structure": "One Ba lies 0.37 Å from a 7-fold site of Hf, with 8 O at 2.35 to 2.69 Å. One Ca lies on a 7-fold site of Hf, with 7 O at 2.21 to 2.45 Å. Those two atoms are 3.72 Å apart.", "energy_eV": {"HSE06": 23706.261}, "of_which_Kumagai_Oba_correction_eV": 3.717}], "search": {"charges_tried": [-6, -5, -4, -3, -2, -1, 0, 1, 2], "r2SCAN_relaxations_in_the_small_cell": 448, "r2SCAN_relaxations_in_the_main_cell": 50, "HSE06_relaxations": 52}, "host_crystal": {"lattice": "relaxed in r²SCAN", "primitive_cell_Å": ["5.1140 0.0000 -0.0063", "0.0000 5.1815 0.0000", "-0.8642 0.0000 5.2243"], "atoms_Å": ["Hf 0.8923 0.2168 1.5230", "Hf 3.3574 4.9648 3.6950", "Hf 3.7896 2.8075 1.0828", "Hf 0.4602 2.3740 4.1351", "O -0.1845 3.8465 2.7241", "O 4.4343 1.3350 2.4938", "O 4.0022 1.2557 5.1060", "O 0.2476 3.9258 0.1120", "O 1.6318 0.8613 3.4243", "O 2.6180 4.3202 1.7937", "O 2.1859 3.4521 4.4058", "O 2.0639 1.7294 0.8121"], "static_permittivity_in_r2SCAN_xx_yy_zz": [19.8, 18.3, 15.0], "supercells": {"small": {"atoms": 96, "nearest_image_Å": 10.6}, "main": {"atoms": 144, "nearest_image_Å": 12.4, "matrix": [[-1, 2, -1], [1, 2, 1], [2, -1, -1]], "k_point": [0.23, -0.23, -0.208]}, "large": {"atoms": 288, "nearest_image_Å": 15.9}}}, "notes_on_the_results": {"notes_with_values_in_HSE06_unless_they_name_another_method": ["Ba_Hf–Ca_Hf(+1) has more of the host's atoms off their sites than at -4, so its further carriers may be held by the rearranged host as much as by the defect.", "Ba_Hf–Ca_Hf(+1) wasn't searched in full, and its shape wasn't carried to further charges.", "Ba_Hf–Ca_Hf(0) has more of the host's atoms off their sites than at -4, so its further carriers may be held by the rearranged host as much as by the defect.", "Ba_Hf–Ca_Hf(-2) has more of the host's atoms off their sites than at -4, so its further carriers may be held by the rearranged host as much as by the defect.", "The search of Ba_Hf–Ca_Hf(+1) was cut short, or few of its relaxations ended as this defect, so a lower state may be missing.", "Ba_Hf(+1) has more of the host's atoms off their sites than at -2, so its further carriers may be held by the rearranged host as much as by the defect.", "Ba_Hf(+1) wasn't searched in full, and its shape wasn't carried to further charges or to pairs, so a pair's binding against it may be too weak.", "Ba_Hf(0) has more of the host's atoms off their sites than at -2, so its further carriers may be held by the rearranged host as much as by the defect.", "Ba_Hf(+2) has a state in which atoms of the host have joined or left their sites to take the further holes, which isn't counted. It would lie under the less positive charges for a Fermi level below 0.75 eV.", "Ca_Hf(0) has more of the host's atoms off their sites than at -2, so its further carriers may be held by the rearranged host as much as by the defect.", "Ca_Hf(+1) has a state in which atoms of the host have joined or left their sites to take the further holes, which isn't counted. It would lie under the less positive charges for a Fermi level below 0.74 eV.", "Ca_Hf(+2) has a state in which atoms of the host have joined or left their sites to take the further holes, which isn't counted. It would lie under the less positive charges for a Fermi level below 0.63 eV.", "In HSE06 the host traps a hole by itself, 0.10 eV from the band's edge, so a further one that a defect holds no more than 0.05 eV deeper isn't counted."]}, "run_times": ["search of many r²SCAN relaxations, four at a time, in the small cell, 13 runs (96 atoms): 1,138 to 3,521 s each on 16 vCPUs (AMD EPYC).", "r²SCAN relaxation, in the main cell, 52 runs: 79 to 498 s each on 8 vCPUs (AMD EPYC, Intel Xeon).", "HSE06 band edges, in the primitive cell (12 atoms): 17 s on 32 vCPUs (AMD EPYC).", "r²SCAN band edges, in the primitive cell, 2 runs (12 atoms): 8 to 42 s each on 32 vCPUs (AMD EPYC).", "HSE06 relaxation, in the main cell, 53 runs: 7 to 52 s each on one H100.", "r²SCAN relaxation, in the large cell: 94 s on 32 vCPUs (AMD EPYC).", "r²SCAN relaxation, in the large cell, 4 runs: 7 to 14 s each on one H100.", "PBE0 relaxation, in the main cell, 5 runs: 6 to 10 s each on one H100.", "PBE0 band edges, in the primitive cell (12 atoms): 15 s on 32 vCPUs (AMD EPYC)."]}